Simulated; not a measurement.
{"formula": "Y2TiO5", "space_group": "Pnma", "property": "point defect", "of": {"defect": "Mg on Y's site", "site": ["Y", "4c", 0.1158, 0.25, 0.2232]}, "method": {"name": "DD-RSH-CAM supercell at one k-point, with the atoms held where r²SCAN left them after a search in PBEsol, and corrected for its size", "program": "VASP 6.6.1, with our DFT code for the band gap and the permittivities, and pydefect 0.10.1 for the correction", "known_error": "Four deep acceptors' levels were 0.4 to 1.2 eV deeper than measured."}, "notes": ["VASP then ran DD-RSH-CAM on six of the defect's structures and on the perfect cell, with the atoms held. Those are the states that were stable in r²SCAN or might become so, and the hybrid hasn't tested any other charge. The valence-band top is the perfect cell's highest level, moved by r²SCAN's step from its k-point to the true top, and the gap of 6.9 eV is DD-RSH-CAM's by our DFT code. DD-RSH-CAM's share of exact exchange falls from 100% at short range to 24% at long range, which is the inverse of the crystal's electronic permittivity, and is half way between at 0.3 Å. Where a band edge is made of d levels whose shell isn't full, DD-RSH-CAM's gap can be far too wide: by 1 to 3 eV in the monoxides from MnO to NiO (Liu et al., 2020, J. Phys.: Condens. Matter 32, 015502). In our tests it is 0.7 eV too wide in TiO₂, whose shell is empty, and in LiCoO₂, whose cobalt has no moment, it is 6.5 eV where HSE06 gives 4.2.", "This Mg has no valence electron left to give once the defect's charge is −1, so at +1 the further holes are on the host's atoms, some of which may have formed a new bond. Only the nearest neighbours are listed, so longer bonds may be left out.", "The remaining notes are on the crystal's structure and ground state.", "In a wide-gap oxide of Ti, V, Nb, Ta, Mo or W, the gap in r²SCAN is typically 0 to 15% below the measured edge of absorption, by our tests."], "caution": "Some of these results are doubtful; see the notes after them.", "structure": {"cell": {"a": 10.34, "b": 3.687, "c": 11.242}, "sites": [["Y", "4c", 0.1158, 0.25, 0.2232], ["Y", "4c", 0.1363, 0.25, 0.5563], ["Ti", "4c", 0.1735, 0.25, 0.8809], ["O", "4c", 0.0063, 0.25, 0.846], ["O", "4c", 0.2248, 0.25, 0.0429], ["O", "4c", 0.256, 0.25, 0.7299], ["O", "4c", 0.2653, 0.25, 0.3836], ["O", "4c", 0.4944, 0.25, 0.1052]], "relaxed_in": "r²SCAN", "starting_structure": "a calculated one from the Materials Project"}, "values": {"host_band_gap_eV": 6.91, "stable_charges": null, "transition_levels": [{"charges": "+2/+1", "above_valence_band_eV": null, "below_conduction_band_eV": null}, {"charges": "+1/0", "above_valence_band_eV": null, "below_conduction_band_eV": null}, {"charges": "0/-1", "above_valence_band_eV": 2.06, "below_conduction_band_eV": 4.85}]}, "ground_state": {"method": "r²SCAN", "program": "our DFT code", "energy_above_hull_meV_per_atom": 0, "magnetic_order": "none"}, "notes_on_the_results": {"notes": ["Charges from +3 to −1 were calculated, in a supercell of 96 atoms whose images lie 10.3 Å apart. There, at one mean-value k-point, away from Γ, VASP relaxed 15 defect structures with PBEsol, and then, with r²SCAN, the best at each charge that the defect held. A relaxation stops, often at its first step in the second functional, once it is predicted to gain under 4 meV more in the first or 8 meV in the second, and that gain is counted. One that runs out of steps may have up to 50 meV left. The size correction (after Kumagai and Oba) uses a static permittivity of 12.9 to 17.0 by axis. Of two sites it is on the one that is lowest at a charge of −1, by 0.18 eV in PBEsol. Its other charges were started only there, and on another site its levels may differ.", "The study in r²SCAN has these doubts. The energy at a charge of +3 turns on whether one of its orbitals shifts with a band edge from r²SCAN to HSE06, so neither that nor its levels are settled. The closed shell at a charge of +1 came out unstable beside a stable open one, from whose structure it wasn't started. So a lower form or spin of it may have been missed, and its energy and levels aren't settled. By this method a hole also traps itself in the perfect crystal, by 0.65 eV, so no more than the rest of its depth binds it to the defect. Whether a charge more positive than +2 is stable isn't known, since that turns on an energy that this method can't give. The hybrid ran only on its structures, so a level beside a charge of +1 isn't settled here either.", "As the Fermi level rises through the gap, the defect's charge seems to go from +2 to +1, then 0, then −1. (+2/+1) isn't settled, and came out 1.70 eV above the valence-band top and 5.21 eV below the conduction-band bottom. (+1/0) isn't settled, and came out 1.91 eV above the valence-band top and 5.00 eV below the conduction-band bottom. (0/−1) lies 2.06 eV above the valence-band top and 4.85 eV below the conduction-band bottom.", "Counting from the valence-band top, the study from r²SCAN's energies, in HSE06's gap of 5.2 eV, has (+3/+2) at 0.11 eV; (+2/0) unsettled at 0.70 eV; (0/−1) at 1.25 eV. That puts (+3/+2) 5.08 eV and (0/−1) 3.94 eV below HSE06's conduction-band bottom. That study's energy at a charge of 0 isn't plain r²SCAN's, whose self-interaction tends to spread a carrier. The trapped hole's energy is taken from its orbital, as calculated in the same structure without that carrier. Not all of that study's levels are settled.", "At a charge of −1, it has 6 O at 2.16 to 2.29 Å, where Y had 7 O at 2.27 to 2.38 Å (of which 1 O is now 2.68 Å away). At a charge of 0, with one unpaired electron and 62% of the atoms' spin on one O, it has 6 O at 2.16 to 2.36 Å, where Y had 7 O at 2.27 to 2.38 Å (of which 1 O is now 2.76 Å away). At a charge of +1, it has 5 O at 1.98 to 2.30 Å, where Y had 7 O at 2.27 to 2.38 Å (of which 2 O are now 2.63 Å away), and lies 0.4 Å off the site, and one O atom has moved 1.3 Å off its site. At a charge of +2, with one unpaired electron and 66% of the atoms' spin on one O, it has 6 O at 1.97 to 2.42 Å, where Y had 7 O at 2.27 to 2.38 Å (of which 1 O is now 2.65 Å away), and lies 0.5 Å off the site, and one O atom has moved 1.3 Å towards the defect's site.", "At a charge of +2, DD-RSH-CAM leaves a force of 3.1 eV/Å, net of any in the perfect cell, on an atom, so that state might gain up to some tenths of an eV by relaxing. With self-interaction taken out, the study in r²SCAN traps a hole 1.25 eV from the valence-band top, at a charge of 0. Methods can differ by half an eV or more on such a carrier, even on one structure."]}, "run_times": {"this_property": ["Our DFT code, r²SCAN DFPT permittivity and Born charges with their ground state (32 atoms, 24 k-points, further k-points of its own for the field's response): 17 s on 16 vCPUs (AMD EPYC).", "Our DFT code, RPA@r²SCAN dielectric matrix at one q-point with its ground state (32 atoms, 3 k-points, 1,788 empty bands, 150 eV screening cutoff): 65 s on 16 vCPUs (AMD EPYC).", "Our DFT code, DD-RSH-CAM single point (32 atoms, 12 k-points): 1.8 min on 16 vCPUs (AMD EPYC).", "Our DFT code, DD-RSH-CAM's screened stand-in single point with band energies (32 atoms, 12 k-points, bands at 3 k-points): 2.7 min on 16 vCPUs (AMD EPYC).", "Our DFT code, r²SCAN single point (32 atoms, 24 k-points): 18 s on 4 vCPUs (AMD EPYC).", "Our DFT code, HSE06 single point with band energies (32 atoms, 12 k-points, bands at 3 k-points): 1.8 min on 16 vCPUs (AMD EPYC).", "Our DFT code, r²SCAN single point with band energies (32 atoms, 48 k-points, bands at 4 k-points): 40 s on 4 vCPUs (AMD EPYC).", "Our DFT code, r²SCAN DFPT Γ-point phonons, permittivity and Born charges with their ground state (32 atoms, 24 k-points, further k-points of its own for the field's response): 83 s on 16 vCPUs (AMD EPYC).", "pydefect, finite-size charge corrections, 29 runs: 2 to 5 s each on 4 vCPUs, summing to 83 s.", "Its runs, timed or not, include those on the perfect crystal, and the semilocal search for the defect's structures."]}}